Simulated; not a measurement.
{"formula": "CsCu2TcBr8", "space_group": "C2/m", "property": "Bader charges", "method": {"name": "r²SCAN+U+rVV10 (U = 3 eV on Cu), with Bader's analysis of the density", "program": "our DFT code", "known_error": "In our tests on over 100 crystals, our DFT code's and VASP's mean charges of an element differed by 0.01 e in the median, and by about 0.3 e at most, in perchlorates, where our DFT code's match a calculation with all the electrons."}, "notes": ["A Bader charge is not an oxidation state: in a salt it's usually smaller, and in an alloy it also counts how the atoms share the space.", "Our own script averages the atoms' charges, and gives any maximum of the density on a bond between two like atoms of a non-metal or metalloid to those atoms.", "The remaining notes are on the crystal's structure and ground state.", "r²SCAN+U+rVV10 can choose the wrong magnetic order, or give one to a crystal that really has none."], "caution": "The crystal's structure or ground state is in some doubt; see the notes after the results.", "values": {"mean_charges_e": {"Cs": 0.87, "Cu": 0.58, "Tc": 1.39, "Br": -0.43}, "mean_basin_volumes_Å3": {"Cs": 40.0, "Cu": 15.1, "Tc": 13.9, "Br": 33.1}}, "structure": {"cell": {"a": 10.689, "b": 7.173, "c": 9.607, "beta": 106.83}, "sites": [["Cs", "2a", 0, 0, 0], ["Cu", "4i", 0.3984, 0, 0.6899], ["Tc", "2c", 0, 0, 0.5], ["Br", "4i", 0.2253, 0, 0.469], ["Br", "4i", 0.3553, 0, 0.9155], ["Br", "8j", 0.0625, 0.247, 0.6946]], "relaxed_in": "r²SCAN+U+rVV10 (U = 3 eV on Cu)", "starting_structure": "a calculated one from the Alexandria database"}, "ground_state": {"method": "r²SCAN+U+rVV10", "program": "our DFT code", "energy_above_hull_meV_per_atom": 76, "magnetic_order": "antiferromagnetic"}, "notes_on_the_results": {"notes": ["The remaining notes are on the crystal's structure and ground state.", "The crystal has moments on Tc, which has no U, and in our tests on such compounds the gap in r²SCAN+U+rVV10 was typically a third of HSE06's."]}, "run_times": {"this_property": ["Our DFT code, r²SCAN+U+rVV10 single point with Bader charges (24 atoms, 60 k-points, spin-polarised): 73 s on 16 vCPUs (Intel Xeon)."]}}